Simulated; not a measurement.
{"formula": "V12WAl3", "space_group": "Pmmm", "property": "altermagnetism and spin splitting", "method": {"name": "r²SCAN", "program": "dft", "known_error": "Its classing of a given order agreed with a second analysis for all 137 antiferromagnets in our tests, so it is as sure as the calculated order and structure."}, "notes": ["In the calculated order, spins are opposed in all of the V4–V4 pairs at 2.36 Å and in all of the V3–V4 pairs at 2.37 Å. An element's sites are numbered as they come in the structure. The real crystal's pattern can be another.", "The values leave out spin–orbit coupling."], "caution": "The crystal's structure or ground state is in some doubt; see the notes after the results.", "values": {"is_altermagnet": false, "largest_spin_moment_within_a_sphere_μB": 0.44}, "structure": {"cell": {"a": 4.777, "b": 4.844, "c": 9.524}, "sites": [["V", "2i", 0.253, 0, 0], ["V", "2j", 0.2634, 0, 0.5], ["V", "2r", 0, 0.5, 0.1269], ["V", "2r", 0, 0.5, 0.3761], ["V", "4v", 0.5, 0.2524, 0.2501], ["W", "1f", 0.5, 0.5, 0], ["Al", "1h", 0.5, 0.5, 0.5], ["Al", "2q", 0, 0, 0.251]], "relaxed_in": "r²SCAN", "starting_structure": "a calculated one from the Alexandria database"}, "ground_state": {"method": "r²SCAN", "program": "dft", "energy_above_hull_meV_per_atom": 84, "magnetic_order": "antiferromagnetic", "kind_of_order_is_decided_in_this_method": false}, "notes_on_the_results": {"notes": ["It isn't an altermagnet, since a translation takes one spin's atoms to the other's, which makes the two spins' bands the same at every k-point. None of the orders that were searched is one.", "The remaining notes are on the crystal's structure and ground state.", "The magnetic order is undecided, since the lowest states are too close to rank with confidence. Only some starts reach its moments, and DFT often gives such a metal moments that the real one lacks, so this one's may not be real."]}}